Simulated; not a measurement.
{"formula": "Sr2Rh5Zn12", "space_group": "R-3m", "property": "relaxed structure and formation energy", "method": {"name": "r²SCAN", "program": "dft", "known_error": "On alloys and other crystals with few anions or none in our tests, it missed measured formation enthalpies by 0.05 eV per atom and volumes by 1.5% on average. Its competing phases and elements may have used any of our builds. Put on one zero, their energies agreed within 0.13 meV per atom in nine of ten, but about one magnetic run in fifty ended in another state."}, "notes": ["A learned potential took the relaxation's first steps, and DFT finished it. No distortion of lower symmetry was looked for, except any that an order of spins or orbitals brings, so the crystal may be unstable against one.", "The hull is built from a list of measured and predicted phases of these elements, in the same method. Most of those were relaxed by a learned potential and then loosely by DFT, which in a few left the potential's cell as it was.", "In our tests the cohesive energies of 22 transition metals missed by 0.4 eV per atom on average, and a compound carries its elements' errors in proportion.", "The states at the Fermi level are averaged over about 0.1 eV.", "A label such as Rh1 counts that element's sites, in the structure's order.", "The formation energy is relative to fcc Sr (ferromagnetic in r²SCAN, unlike the real metal; the moments lower that metal by about 8 meV per Sr atom), fcc Rh and hcp Zn.", "Our list of phases has no other structure of this formula, so none was compared."], "values": {"formation_energy_eV_per_atom": -0.341, "energy_above_hull_meV_per_atom": 66, "cohesive_energy_eV_per_atom": 2.89, "band_gap_eV": 0.0, "states_at_fermi_level_per_eV_per_atom": 0.67, "unenhanced_sommerfeld_coefficient_mJ_per_K2_per_mol_of_atoms": 1.58, "density_g_per_cm3": 7.8, "volume_Å3_per_atom": 16.52, "magnetic_order": "none", "dimensions_of_bonding": 3, "is_polar": false, "nearest_neighbours_Å": {"Rh–Rh": 2.53, "Zn–Zn": 2.56, "Rh–Zn": 2.57, "Sr–Rh": 3.17}, "neighbours": {"Sr": "4 Rh (1 at 3.17 and 3 at 3.46 Å) and 15 Zn at 3.23 to 3.61 Å", "Rh1": "4 Rh (1 at 2.53 and 3 at 2.79 Å), 9 Zn (3 at 2.72 and 6 at 2.85 Å) and 1 Sr at 3.17 Å", "Rh2": "8 Zn at 2.57 Å, 2 Rh at 2.79 Å and 2 Sr at 3.46 Å [icosahedron]", "Zn1": "6 Zn (2 at 2.56, 2 at 2.71 and 2 at 2.83 Å), 4 Rh (2 at 2.57 and 2 at 2.85 Å) and 2 Sr at 3.30 Å [distorted icosahedron]", "Zn2": "3 Rh (2 at 2.57 and 1 at 2.72 Å), 6 Zn (2 at 2.71, 2 at 2.80 and 2 at 2.83 Å) and 3 Sr (1 at 3.23, 1 at 3.39 and 1 at 3.61 Å)"}, "lowest_mixture_of_other_formulas": [{"formula": "SrRh2Zn3", "space_group": "Cmcm", "share_of_atoms": 0.474, "formation_energy_eV_per_atom": -0.454, "structure_is_from": "Alexandria"}, {"formula": "Rh2Zn5", "space_group": "Pbam", "share_of_atoms": 0.368, "formation_energy_eV_per_atom": -0.411, "structure_is_by_analogy": true}, {"formula": "SrZn5", "space_group": "Pnma", "share_of_atoms": 0.158, "formation_energy_eV_per_atom": -0.26, "structure_is_from": "the Materials Project"}], "energy_above_that_mixture_meV_per_atom": 66}, "structure": {"cell": {"a": 9.106, "c": 13.115}, "sites": [["Sr", "6c", 0, 0, 0.3378], ["Rh", "6c", 0, 0, 0.0965], ["Rh", "9d", 0.5, 0, 0.5], ["Zn", "18f", 0.2808, 0, 0], ["Zn", "18h", 0.1576, 0.8424, 0.1806]], "relaxed_in": "r²SCAN", "before_relaxation": {"source": "a calculated one from the Alexandria database", "space_group": "R-3m", "cell": {"a": 9.207, "c": 13.273}, "sites": [["Sr", "6c", 0, 0, 0.338], ["Rh", "6c", 0, 0, 0.0968], ["Rh", "9d", 0.5, 0, 0.5], ["Zn", "18f", 0.2817, 0, 0], ["Zn", "18h", 0.1583, 0.8417, 0.1821]]}}, "notes_on_the_results": {"notes": ["No lower state came from starting with parallel or opposed spins. The relaxation ended with a net 0.05 μB in its cell of 19 atoms, which counts as only a trace, so the final run had no spin."]}, "run_times": {"relaxation_and_ground_state": ["The learned potential PET-MAD, first guess at the structure, which DFT may not use (19 atoms): 17 s on 4 vCPUs (AMD EPYC).", "r²SCAN single point, 3 runs (19 atoms): from 18 s (128 k-points, light settings) to 35 s (32 k-points, spin-polarised) on 4 vCPUs (Intel Xeon), summing to 73 s.", "r²SCAN single point, 10 runs: from 10 s to 68 s (both of those: 19 atoms, 108 k-points, spin-polarised, light settings) on 16 vCPUs, summing to 4.0 min.", "r²SCAN relaxation, 2 runs (19 atoms, 112 k-points, spin-polarised, 6 steps): 34 to 56 s each on 16 vCPUs.", "r²SCAN single point with band energies (19 atoms, 175 k-points, bands at 98 k-points): 27 s on 16 vCPUs (Intel Xeon).", "Together these used 1.7 vCPU-hours."]}}